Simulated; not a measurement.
{"formula": "In2Sn", "space_group": "I4/mmm", "property": "orbital make-up of the electronic states", "method": {"name": "r²SCAN, with Löwdin's projections of the states", "program": "our DFT code", "known_error": "In our tests on 61 crystals, our DFT code and VASP agreed within 0.05 eV on a centre and 1 point on a share nine times in ten, but another choice of orbitals often changes a share by 10 to 60% of itself, and typically moves a centre by 0.1 eV, or by 0.3 for an early metal's d and 0.7 for a metal's p."}, "notes": ["Our DFT code projects the states on free atoms' orbitals, made orthogonal by Löwdin's method, and our own script averages over energy, so counts and shares are approximate.", "A shell's centre is the mean energy of the middle 80% of its filled states, over all its element's atoms, and its marks are the means around their 10% and 90% points. Its count includes its share of the bonds, so a formally empty shell has one too.", "Energies are from the Fermi level, and states are counted down to −17 eV. A shell may have gaps between its marks, so its centre is a mean and needn't be a level. Weight in a distant band can pull a mark far out, and the centre too.", "Densities of states are of both spins, and are converged to about 5%, except beside narrow peaks and in dips. Those at the Fermi level are averaged over about 0.1 eV, so beside a steep edge they take in its tail.", "The rest of the states lies in shells that aren't named, such as most elements' outer s, or in no orbital, as between the atoms.", "These states are calculated without spin–orbit coupling, which would split In 5p and Sn 5p.", "The remaining notes are on the crystal's structure and ground state.", "r²SCAN puts grey tin, the reference for Sn, about 0.1 eV per atom too far below white tin, the metal (against the real difference in Mehl et al., arXiv:2010.07168). So a metal's formation energy can be about 0.1 eV too high for each Sn atom, as our fit to measured intermetallics also finds, with a wide scatter. That changes its energy above the hull only where elemental Sn is a competing phase."], "caution": "The crystal's structure or ground state is in some doubt; see the notes after the results.", "structure": {"cell": {"a": 3.232, "c": 15.382}, "sites": [["In", "4e", 0, 0, 0.3334], ["Sn", "2a", 0, 0, 0]], "relaxed_in": "r²SCAN", "starting_structure": "a calculated one from the Alexandria database"}, "values": {"filled_shells": {"In 5s": {"electrons_per_atom": 1.4, "centre_eV": -4.45, "lower_mark_eV": -8.3, "upper_mark_eV": -1.0}, "In 5p": {"electrons_per_atom": 1.7, "centre_eV": -3.76, "lower_mark_eV": -8.4, "upper_mark_eV": -0.6}, "Sn 5s": {"electrons_per_atom": 1.6, "centre_eV": -6.46, "lower_mark_eV": -9.8, "upper_mark_eV": -1.9}, "Sn 5p": {"electrons_per_atom": 2.3, "centre_eV": -3.16, "lower_mark_eV": -7.8, "upper_mark_eV": -0.5}}, "states_at_the_fermi_level_per_eV_per_atom": 0.47, "mean_states_per_eV_per_atom_in_ranges_from_the_fermi_level": {"−1.5 to 0 eV": 0.45, "−0.3 to 0 eV": 0.48, "0 to 0.3 eV": 0.46, "0 to 1.5 eV": 0.49}, "shares_at_the_fermi_level_percent": {"In 5p": 41, "Sn 5p": 32, "In 5s": 18, "Sn 5s": 7, "the rest": 3}, "states_at_the_fermi_level_per_eV_per_atom_of_its_element": {"In 5s": 0.13, "In 5p": 0.29, "Sn 5s": 0.1, "Sn 5p": 0.45}}, "ground_state": {"method": "r²SCAN", "program": "our DFT code", "energy_above_hull_meV_per_atom": 91, "magnetic_order": "none"}, "notes_on_the_results": {"notes": ["Within 1.5 eV of the Fermi level the density of states, per eV and atom and averaged over about 0.1 eV, is highest (0.52) at +0.95 eV. Within 1.5 eV of the Fermi level it is lowest (0.42) at −1.35 eV.", "The remaining notes are on the crystal's structure and ground state.", "The crystal's relaxation began in space group Fmmm with 3 atoms in the primitive cell, and ended within 0.03 Å of the higher symmetry of space group I4/mmm.", "Another structure of this formula, one from Alexandria in space group Cmmm, lies 17 meV per atom below the crystal."]}, "run_times": {"this_property": ["Our DFT code, r²SCAN single point with density of states (3 atoms, 11×11×11 k-mesh, 21×21×21 k-mesh for the density of states): 13 s on 16 vCPUs (AMD EPYC)."]}}